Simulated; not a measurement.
{"formula": "Hg(AsF6)F", "space_group": "P2_1/c", "property": "Bader charges", "method": {"name": "r²SCAN+rVV10, with Bader's analysis of the density", "program": "our DFT code", "known_error": "In our tests on over 100 crystals, our DFT code's and VASP's mean charges of an element differed by 0.01 e in the median, and by about 0.3 e at most, in perchlorates, where our DFT code's match a calculation with all the electrons."}, "notes": ["Sites are numbered by element in the order of the structure's list, and are given only where an element's atoms differ by 0.05 e or more.", "A Bader charge is not an oxidation state: in a salt it's usually smaller, and in an alloy it also counts how the atoms share the space.", "Our own script averages the atoms' charges, and gives any maximum of the density on a bond between two like atoms of a non-metal or metalloid to those atoms.", "The values leave out spin–orbit coupling.", "The remaining notes are on the crystal's structure and ground state.", "The gap of a halide in r²SCAN+rVV10 is typically 25 to 35% too narrow, by our tests.", "With spin–orbit coupling a gap in r²SCAN+rVV10 is usually too narrow, so it needn't be nearer the real one than the gap without."], "caution": "The crystal's structure or ground state is in some doubt; see the notes after the results.", "structure": {"cell": {"a": 7.121, "b": 9.446, "c": 7.824, "beta": 107.1}, "sites": [["Hg", "4e", 0.1972, 0.2503, 0.4087], ["As", "4e", 0.3232, 0.5691, 0.6989], ["F", "4e", 0.1521, -0.002, 0.3004], ["F", "4e", 0.1926, 0.7269, 0.6615], ["F", "4e", 0.1457, 0.1804, 0.6437], ["F", "4e", 0.1795, -0.0087, -0.0104], ["F", "4e", 0.4695, 0.6285, 0.9033], ["F", "4e", 0.4372, 0.0956, 0.2325], ["F", "4e", 0.4909, 0.6325, 0.5958]], "relaxed_in": "r²SCAN+rVV10", "starting_structure": "a measured one from the Crystallography Open Database"}, "values": {"mean_charges_e": {"Hg": 1.43, "As": 3.27, "F": -0.67}, "charges_of_unlike_sites_e": {"F1": -0.68, "F2": -0.68, "F3": -0.6, "F4": -0.68, "F5": -0.68, "F6": -0.68, "F7": -0.69}, "mean_basin_volumes_Å3": {"Hg": 18.0, "As": 5.0, "F": 13.9}}, "ground_state": {"method": "r²SCAN+rVV10", "program": "our DFT code", "energy_above_hull_meV_per_atom": 0, "magnetic_order": "none"}, "notes_on_the_results": {"notes": ["The basins leave out 4% of the cell, where the density is under 0.001 electrons per bohr³.", "The remaining notes are on the crystal's structure and ground state.", "Its volume ends 6% smaller than in the measured structure from which it began. The calculation leaves out thermal and zero-point expansion.", "The ground state's band edges weren't searched for again with spin–orbit coupling, so its gap with that may be too wide."]}, "run_times": {"this_property": ["Our DFT code, r²SCAN+rVV10 single point with Bader charges (36 atoms, 72 k-points): 23 s on 16 vCPUs (AMD EPYC)."]}}